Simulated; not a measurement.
{"formula": "GaTe", "space_group": "C2/m", "property": "relaxed structure and formation energy", "method": {"name": "r²SCAN+rVV10", "program": "dft", "known_error": "On layered crystals in our tests, it missed measured formation enthalpies by 0.08 eV per atom and volumes by 1.9% on average. Its competing phases and elements may have used any of our builds. Put on one zero, their energies agreed within 0.13 meV per atom in nine of ten, but about one magnetic run in fifty ended in another state."}, "notes": ["A learned potential took the relaxation's first steps, and DFT finished it. No distortion of lower symmetry was looked for, except any that an order of spins or orbitals brings, so the crystal may be unstable against one.", "The values with spin–orbit coupling rest on a further run, with no atom moved. All the others leave it out.", "The hull is built from a list of measured and predicted phases of these elements, in the same method. Most of those were relaxed by a learned potential and then loosely by DFT, which in a few left the potential's cell as it was.", "A crystal with this formula and space group has been made, but this one began from another, predicted structure, and needn't have the same arrangement of atoms.", "The formation energy is relative to α-Ga and trigonal Te.", "Without spin–orbit coupling, a narrow gap in r²SCAN+rVV10 of a compound of Sb, Te, Hg or Tl can be too wide as well as too narrow."], "caution": "Some of these results are doubtful; see the notes after them.", "structure": {"cell": {"a": 10.175, "b": 4.069, "c": 6.975, "beta": 114.9}, "sites": [["Ga", "4i", 0.129, 0, 0.047], ["Te", "4i", 0.2108, 0, 0.7238]], "relaxed_in": "r²SCAN+rVV10", "before_relaxation": {"source": "a calculated one from the Alexandria database", "space_group": "C2/m", "cell": {"a": 10.26, "b": 4.134, "c": 7.501, "beta": 112.76}, "sites": [["Ga", "4i", 0.129, 0, 0.044], ["Te", "4i", 0.218, 0, 0.7428]]}}, "values": {"formation_energy_eV_per_atom": -0.327, "energy_above_hull_meV_per_atom": 89, "cohesive_energy_eV_per_atom": 3.1, "band_gap_eV": 0.62, "gap_is_direct": false, "least_direct_gap_eV": 1.09, "density_g_per_cm3": 5.0, "volume_Å3_per_atom": 32.74, "magnetic_order": "none", "formation_energy_with_spin_orbit_eV_per_atom": -0.321, "band_gap_with_spin_orbit_eV": 0.58, "least_direct_gap_with_spin_orbit_eV": 1.02, "dimensions_of_bonding": 2, "is_polar": false, "nearest_neighbours_Å": {"Ga–Ga": 2.42, "Ga–Te": 2.68}, "neighbours": {"Ga": "1 Ga at 2.42 Å and 3 Te (2 at 2.68 and 1 at 2.71 Å) [GaTe₃, with angles of 99 and 100°]", "Te": "3 Ga (2 at 2.68 and 1 at 2.71 Å)"}, "lowest_mixture_of_other_formulas": [{"formula": "Ga7Te10", "space_group": "R32", "share_of_atoms": 0.85, "formation_energy_eV_per_atom": -0.388, "structure_is_from": "the Materials Project"}, {"formula": "Ga", "share_of_atoms": 0.15}], "energy_above_that_mixture_meV_per_atom": 2}, "measured": ["Measured on GaTe (layered, C2/m): band gap 1.66 eV (300 K).", "Measured on GaTe (monoclinic, C2/m): band gap 1.8 eV (direct).", "Measured on GaTe (monoclinic, C2/m): density 5.44 g/cm³.", "Measured on GaTe (P63/mmc): smallest direct gap 1.45 eV (film, optical transmission)."], "notes_on_the_results": {"notes": ["With a gap as narrow as this crystal's, r²SCAN+rVV10 can put the wrong valley lowest, as it does in Ge.", "Through its 3 Te, Ga shares edges with 2 Ga, and corners with 2 Ga (Ga–Te–Ga 99°).", "The strongest bonds, judged by their lengths, form layers, and the shortest contact between those is Te–Te at 4.08 Å.", "The crystal lies 89 meV per atom above another structure of this formula, a measured one (COD 2107252) in space group C2/m too but with its atoms arranged differently. That structure has a formation energy of −0.416 eV per atom and 30.4 Å³ per atom, and is listed with 12 atoms in its primitive cell. On its own mesh of k-points, that structure's gap is 1.3 eV in r²SCAN+rVV10.", "No moments survive from a start with parallel spins.", "The band gap is indirect, from the zone-boundary point k = (1, 0, −0.5) to the zone-boundary point k = (0, 0, 0.5). The least direct gap lies at a point near k = (0.7, 0, −0.17). Here k is in the reciprocal axes of the conventional cell."]}, "run_times": {"relaxation_and_ground_state": ["The learned potential PET-MAD, first guess at the structure, which DFT may not use (4 atoms): 16 s on 4 vCPUs (AMD EPYC).", "r²SCAN+rVV10 single point, 2 runs (4 atoms): 6 s (100 k-points) and 11 s (72 k-points, spin-polarised) on 4 vCPUs (AMD EPYC).", "r²SCAN+rVV10 relaxation, 2 runs (4 atoms): 17 s (144 k-points, 5 steps) and 20 s (135 k-points, 9 steps) on 4 vCPUs (AMD EPYC).", "r²SCAN+rVV10 relaxation (4 atoms, 288 k-points, 4 steps): 9 s on 16 vCPUs (AMD EPYC).", "r²SCAN+rVV10 single point with band energies (4 atoms, 200 k-points, bands at 239 k-points): 6 s on 16 vCPUs (AMD EPYC).", "r²SCAN+rVV10 single point with band energies, 3 runs (4 atoms, 200 k-points): from 8 s (bands at 19 k-points) to 10 s (bands at 10 k-points) on 4 vCPUs (AMD EPYC), summing to 27 s.", "r²SCAN+rVV10+SOC single point with band energies (4 atoms, 100 k-points, bands at 14 k-points): 7 s on 16 vCPUs (AMD EPYC).", "Together these used 12 vCPU-minutes."]}}